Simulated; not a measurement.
{"formula": "Li4NiWO6", "space_group": "C2", "property": "magnetic ground state among collinear orders", "method": {"name": "r²SCAN+U (U = 2.4 eV on Ni and 3 eV on W)", "program": "dft", "known_error": "On oxides and halides with a U in our tests, it told rightly whether a magnet has a net moment or is an antiferromagnet in 158 of 184, missed measured ordered moments by 0.3 μB on average, and gave an order to 10 of 11 that really have none. Its competing phases and elements may have used any of our builds. Put on one zero, their energies agreed within 0.13 meV per atom in nine of ten, but about one magnetic run in fifty ended in another state."}, "notes": ["The moments are spins alone, and a site's is that within a sphere whose radius is about 0.4 of its atom's shortest bond.", "A label such as O1 counts that element's sites, in the structure's order.", "The values with spin–orbit coupling rest on a further run, with no atom moved and the spins started along c. All the others leave it out.", "In our tests on oxides of divalent Mn or Ni, the gap in r²SCAN with a U was mostly too narrow, by up to 1.8 eV."], "caution": "Some of these results are doubtful; see the notes after them.", "values": {"magnetic_order": "ferromagnetic", "kind_of_order_is_decided_in_this_method": false, "net_moment_μB_per_formula_unit": 2.0, "magnetisation_T": 0.22, "site_moments_μB": {"Ni": 1.67, "O1": 0.04, "O2": 0.04, "O3": 0.05}, "with_spin_orbit": {"sizes_of_spin_moments_μB": {"Ni": 1.67}, "net_spin_moment_μB_per_formula_unit": 2.0}, "without_it_on_the_same_k_points": {"sizes_of_spin_moments_μB": {"Ni": 1.67}, "net_spin_moment_μB_per_formula_unit": 2.0}, "list_of_orders": [{"order": "spins opposed in 1/4 of the Ni–Ni pairs at 5.09 Å and all at 5.85 Å", "energy_meV_per_magnetic_atom": -0.2}, {"order": "parallel spins", "energy_meV_per_magnetic_atom": 0}, {"order": "spins opposed in half of the Ni–Ni pairs at 5.09 Å and all at 5.85 Å", "energy_meV_per_magnetic_atom": 0.3}, {"order": "spins opposed in 3/4 of the Ni–Ni pairs at 5.09 Å and all at 5.85 Å", "energy_meV_per_magnetic_atom": 0.3}]}, "structure": {"cell": {"a": 5.097, "b": 8.807, "c": 5.082, "beta": 109.79}, "sites": [["Li", "2a", 0, 0, 0], ["Li", "2a", 0, 0.3191, 0], ["Li", "2a", 0, 0.6706, 0], ["Li", "2b", 0, 0.1622, 0.5], ["Ni", "2b", 0, 0.83, 0.5], ["W", "2b", 0, 0.4961, 0.5], ["O", "4c", 0.2289, 0.653, 0.7351], ["O", "4c", 0.2325, 0.4944, 0.2715], ["O", "4c", 0.2365, 0.343, 0.7343]], "relaxed_in": "r²SCAN+U (U = 2.4 eV on Ni and 3 eV on W)", "starting_structure": "a calculated one from the Open Quantum Materials Database"}, "ground_state": {"method": "r²SCAN+U", "program": "dft", "energy_above_hull_meV_per_atom": 21}, "notes_on_the_results": {"notes": ["By their coarse meshes of k-points, the list's energies can be several meV off.", "The lowest orders that were compared lie within 1 meV per magnetic atom of each other, so in this method the crystal would order only below about 10 K, if at all, unless other pairs of spins couple more strongly.", "The magnetic order is undecided, since the lowest states are too close to rank with confidence. One of them has opposed spins and no net moment, and the values are for another.", "No state is clearly lower than this one, of those found from seven collinear starts. The list's distances and energies, per Ni, are from rougher runs with fewer k-points, on the structure relaxed from parallel spins. With the full k-points, and relaxed only where that promised a gain, the best other state lies 0.2 meV per Ni lower. That is so slight that parallel spins are shown by convention. The gap depends on the order: in r²SCAN+U and on the same k-points, another state, with opposed spins and no net moment, has a gap that is 0.17 eV wider. The list leaves out further states, from +0.4 up."]}}